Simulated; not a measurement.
{"formula": "Ag2SnSe2", "space_group": "R-3m", "property": "electric field gradients and quadrupole couplings", "method": {"name": "r²SCAN", "program": "dft", "known_error": "In our tests on 74 crystals, 83 quadrupole couplings of various elements lay typically 10% from the measured ones, and within 25% four times in five, though small ones can be far off."}, "notes": ["The gradients are for atoms at rest. Vzz is the tensor's principal value of largest size.", "Spin–orbit coupling is left out, which can move the gradients at and beside Sn. In our tests it moved some heavy elements' by next to nothing, and Bi's in Bi₂Se₃ by over half.", "The remaining notes are on the crystal's structure and ground state.", "r²SCAN puts Cu's and Ag's filled d levels too high, so such a compound's gap is typically 0.6 to 1.1 eV too narrow, and can close."], "caution": "Some of these results are doubtful; see the notes after them.", "structure": {"cell": {"a": 4.238, "c": 22.061}, "sites": [["Ag", "6c", 0, 0, 0.2009], ["Sn", "3a", 0, 0, 0], ["Se", "6c", 0, 0, 0.4119]], "relaxed_in": "r²SCAN", "starting_structure": "a calculated one from the Alexandria database"}, "values": {"sites": {"Ag": {"Vzz_1e21_V_per_m2": 5.26, "asymmetry": 0.0, "Vzz_axis": "along c"}, "Sn": {"Vzz_1e21_V_per_m2": 2.55, "asymmetry": 0.0}, "Se": {"Vzz_1e21_V_per_m2": -0.49, "asymmetry": 0.0}}}, "ground_state": {"method": "r²SCAN", "program": "dft", "energy_above_hull_meV_per_atom": 89, "magnetic_order": "none"}, "notes_on_the_results": {"notes": ["By Löwdin's projections, Ag's d orbitals hold 9.88 electrons, and dxy + dx²−y² − (dxz + dyz)/2 − dz² is −0.01, with z along the axis of Vzz. These counts move charge from anions to cations, so they compare only between sites with like neighbours, and to about 0.03 electron. A positive imbalance makes Vzz more positive, but uneven p orbitals, which aren't counted, often outweigh it.", "At Sn and Se, a coarser mesh of k-points may change the gradient by up to a quarter, or by 0.04 × 10²¹ V/m² where it is small."]}, "run_times": {"this_property": ["r²SCAN single point with electric field gradients (5 atoms, 4,000 k-points): 12 s on 16 vCPUs (AMD EPYC).", "r²SCAN single point with electric field gradients (5 atoms, 1,728 k-points): 17 s on 4 vCPUs (AMD EPYC).", "r²SCAN single point (5 atoms, 864 k-points): 17 s on 4 vCPUs (AMD EPYC).", "Together these used 5.5 vCPU-minutes."]}}